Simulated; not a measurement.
{"formula": "KSnAs", "space_group": "P6_3mc", "property": "lattice thermal conductivity", "of": {"temperature_K": 600}, "method": {"name": "the phonons' Boltzmann equation with three-phonon, four-phonon and isotope scattering, and wave-like tunnelling between branches, on forces from r²SCAN+rVV10", "program": "The DFT code, phono3py 4.13 and FourPhonon 1.3, with our own scripts for the force constants", "known_error": "In our test of r²SCAN near 300 K on 44 crystals that are bonded in three dimensions, it lay typically 13% above single crystals' measured values and 50% above polycrystals', and one in ten was off by a factor of 2."}, "notes": ["The conductivity is a mean over directions, for the perfect lattice as it is at 0 K, whether or not that survives to this temperature.", "The force constants were fitted to the forces in 124 randomly displaced supercells, with Born charges found by perturbation theory with r²SCAN.", "The strongest bonds set the cubic forces' share, which says little of a loosely held atom.", "The carriers' medians are weighted by the heat that each mode carries, and that of the free path needn't be the product of the other two. These medians follow whichever modes still carry the heat, so more scattering can raise them.", "Branches are counted from the lowest at each wavevector.", "The phonons' mesh has 1,805 wavevectors, and a listed mode's share of the heat is that of all its equivalent wavevectors together. The modes nearest Γ also stand for the longer waves that the mesh misses, so their shares, and those of the lowest frequencies, depend on the mesh. The four-phonon rates are sampled at random, so the lifetime and share of a mode that is scattered mostly that way can be far off.", "Tunnelling between branches is in the conductivity, and is left out of the shares of the heat and of the medians.", "Wavevectors q are in the reciprocal axes of the conventional cell.", "The values leave out spin–orbit coupling."], "caution": "Some of these results are doubtful; see the notes after them.", "values": {"conductivity_W_per_m_K": 1.6, "conductivity_by_axis_W_per_m_K": {"a": 1.9, "b": 1.9, "c": 1.0}, "isotopically_pure_conductivity_W_per_m_K": 1.6, "conductivity_in_100_nm_grains_W_per_m_K": 1.3, "conductivity_by_axis_within_one_100_nm_grain_W_per_m_K": {"a": 1.4, "b": 1.4, "c": 0.85}, "frequency_below_which_heat_is_carried_in_100_nm_grains_cm-1": {"50%": 49, "90%": 87}, "percent_of_heat_by_the_lowest_three_branches_in_100_nm_grains": 63, "lattice_thermal_diffusivity_mm2_per_s": 1.2, "isochoric_heat_capacity_MJ_per_m3_K": 1.32, "heat_carriers": {"median_free_path_nm": 12, "median_speed_km_per_s": 1.8, "median_lifetime_ps": 7.0, "percent_of_heat_capacity_that_carries_half_the_heat": 2.2}, "frequency_below_which_heat_is_carried_cm-1": {"50%": 44, "90%": 80}, "percent_of_heat_by_frequency_cm-1": {"0 to 20": 18, "20 to 40": 26, "40 to 60": 32, "60 to 80": 15, "80 to 100": 3, "100 to 120": 3, "over 120": 4}, "percent_of_heat_by_branch": {"1": 17, "2": 22, "3": 31, "4": 8, "5": 9, "6": 6, "7 to 18": 7}, "modes_that_carry_the_most_heat": [{"branch": 3, "at": "q = (1/19, 0, 0)", "equivalent_wavevectors": 6, "frequency_cm-1": 19, "speed_km_per_s": 3.7, "lifetime_ps": 49, "percent_of_heat": 5.7}, {"branch": 2, "at": "q = (1/19, 0, 0)", "equivalent_wavevectors": 6, "frequency_cm-1": 12, "speed_km_per_s": 2.3, "lifetime_ps": 98, "percent_of_heat": 4.2}, {"branch": 1, "at": "q = (1/19, 0, 1/5)", "equivalent_wavevectors": 12, "frequency_cm-1": 14, "speed_km_per_s": 1.9, "lifetime_ps": 62, "percent_of_heat": 3.7}, {"branch": 3, "at": "q = (1/19, 1/19, 0)", "equivalent_wavevectors": 6, "frequency_cm-1": 31, "speed_km_per_s": 3.3, "lifetime_ps": 40, "percent_of_heat": 3.0}, {"branch": 3, "at": "q = (2/19, 0, 0)", "equivalent_wavevectors": 6, "frequency_cm-1": 37, "speed_km_per_s": 3.6, "lifetime_ps": 36, "percent_of_heat": 2.9}, {"branch": 3, "at": "q = (0, 0, 1/5)", "equivalent_wavevectors": 2, "frequency_cm-1": 17, "speed_km_per_s": 3.1, "lifetime_ps": 50, "percent_of_heat": 1.7}, {"branch": 3, "at": "q = (2/19, 0, 1/5)", "equivalent_wavevectors": 12, "frequency_cm-1": 41, "speed_km_per_s": 3.4, "lifetime_ps": 11, "percent_of_heat": 1.6}, {"branch": 3, "at": "q = (1/19, 0, 1/5)", "equivalent_wavevectors": 12, "frequency_cm-1": 26, "speed_km_per_s": 3.5, "lifetime_ps": 7.8, "percent_of_heat": 1.5}], "heat_capacity_weighted_anharmonic_linewidth_percent_of_frequency": 3.7, "that_linewidth_without_four_phonon_scattering_percent": 2.4, "cubic_forces_at_classical_thermal_displacements_percent_of_harmonic": 28, "four_phonon_percent_of_heat_carrying_phonons_scattering": 20, "tunnelling_percent_of_conductivity": 6}, "structure": {"cell": {"a": 4.115, "c": 12.682}, "sites": [["K", "2b", "1/3", "2/3", 0], ["Sn", "2a", 0, 0, 0.2181], ["As", "2b", "1/3", "2/3", 0.3221]], "relaxed_in": "r²SCAN+rVV10", "starting_structure": "a measured one from the Crystallography Open Database"}, "ground_state": {"method": "r²SCAN+rVV10", "program": "dft", "energy_above_hull_meV_per_atom": 0, "magnetic_order": "none"}, "notes_on_the_results": {"notes": ["The conductivity would be 27% higher without four-phonon scattering, and 1% lower in the relaxation-time approximation.", "Our own correction for the longest sound waves, which phono3py's mesh samples poorly, gives 8% of the conductivity.", "The grains' walls are taken to scatter every phonon. The conductivity in grains includes 0.10 W/(m K) of tunnelling, which was calculated again with the walls' scattering added to the modes' widths. The values by axis within one grain include tunnelling.", "Tunnelling isn't calculated again for the mean values without four-phonon scattering and with one isotope of each element, but is held at 0.10 W/(m K).", "By the fitted force constants, the lowest optical mode at Γ is 39 cm⁻¹, moving the atoms mostly perpendicular to c, with 61% of its kinetic energy on Sn and 36% on As; and the lowest mode of the waves that double the cell, at A, is 26 cm⁻¹, moving the atoms mostly perpendicular to c, with 55% of its kinetic energy on Sn, 34% on As and 12% on K. Under 40 cm⁻¹ the fit can be off by tens of cm⁻¹, and can hide a weak instability. A mode can be low because its atoms are heavy, so these shares needn't show which atom is held most loosely.", "A separate calculation of its harmonic spectrum, by frozen waves, found no imaginary mode at its own wavevectors.", "The remaining notes are on the crystal's structure and ground state.", "At its size, the gap in r²SCAN+rVV10 is typically 20 to 40% too narrow, by our tests, and can be under half the real one."]}, "run_times": {"this_property": ["Drawing of randomly displaced supercells: 1 s on 4 vCPUs (Intel Xeon).", "r²SCAN+rVV10 single point, 96 runs: from 7 s (30 atoms, 8 k-points) to 24 s (30 atoms, 24 k-points) on 16 vCPUs (AMD EPYC), summing to 18 min.", "r²SCAN+rVV10 single point, 32 runs: from 15 s (18 atoms, 16 k-points) to 23 s (18 atoms, 18 k-points) on 4 vCPUs (AMD EPYC), summing to 10 min.", "r²SCAN DFPT permittivity and Born charges with their ground state (6 atoms, 243 k-points, further k-points of its own for the field's response): 57 s on 16 vCPUs (AMD EPYC).", "phono3py and FourPhonon, phonon Boltzmann transport with three-phonon scattering and randomly sampled four-phonon processes, after a fit of force constants to given forces (6 atoms, 1,805 three-phonon q-points): 2.6 min on 16 vCPUs (Intel Xeon).", "Together these used 6.4 vCPU-hours."]}}